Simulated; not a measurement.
{"series": "RuO(OH)*, on the clean faces of conductors", "what_changes": "the face", "about": "These values are gathered from the members' own records, and the series may have further members that aren't given here. A pair of members is compared in the methods that have both. The methods disagree on it if two put it in opposite orders, each by more than any stated margin, and it's otherwise too close to tell if one is within that margin. Signs are counted likewise. A percentage is null where the mean size is within the margin. Agreement between methods doesn't show that they're right.", "quantities": [{"quantity": "the energy of Ru(solid) + 2 H2O(g) → RuO(OH)* + 1.5 H2(g), in eV", "methods_and_checks": ["Plane-wave PAW DFT. rev-vdW-DF2 made the structures and vibrations, from starts that learned potentials proposed, and r²SCAN+rVV10, optB88-vdW and RPBE are single points on those structures. optB88-vdW is close kin to rev-vdW-DF2, so their agreement shows little, and RPBE has no dispersion, so it binds large fragments too weakly. A star marks what is adsorbed. Each fragment is alone in its cell on a clean face, where a film that grows is crowded and rough. Energies are electronic, with no zero-point energy unless they say so. Against 9 binding energies of H, O and small molecules on Ru, Rh and Ir, derived from measurements, the mean absolute error was 0.33 eV (29% of the mean size) in rev-vdW-DF2, 0.49 (43%) in r²SCAN+rVV10, 0.33 (29%) in optB88-vdW and 0.29 (25%) in RPBE. In rev-vdW-DF2, all of them were too strong. RPBE's error is mostly that of NH₃ and two alkanes, which it binds too weakly or not at all. In rev-vdW-DF2, 7 differences between them of over 0.2 eV (0.61 on average) were 25% off, and 100% had the right sign. So rev-vdW-DF2 missed our pass mark (0.2 eV and 25%, with differences under 50% off and 85% right in sign). Trends between faces are barely tested. No measured case had a halogen, a precursor or a large ligand, or was on Mo or a compound. In all 26 whole reactions that were checked against tabulated enthalpies (of metal halides, carbonyls and RuO₄), all four methods put the way from the gaseous precursor to the film too far uphill, by a mean 1.6 to 1.9 eV a molecule (47% to 57% of the mean size). Their spread doesn't show this error, and how it's shared among the steps is unknown."], "members": [{"member": "CsCl-type RuSi(110)", "rev-vdW-DF2": 1.16, "r²SCAN+rVV10": 1.01, "optB88-vdW": 0.98, "RPBE": 1.7}, {"member": "Ru(0001)", "rev-vdW-DF2": 0.42, "r²SCAN+rVV10": 0.33, "optB88-vdW": 0.24, "RPBE": 1.09}, {"member": "Ru(10-11)", "rev-vdW-DF2": -0.55, "r²SCAN+rVV10": -0.68, "optB88-vdW": -0.7, "RPBE": 0.2}, {"member": "Ru(10-15)", "rev-vdW-DF2": -0.9, "r²SCAN+rVV10": -1.06, "optB88-vdW": -1.0, "RPBE": -0.17}, {"member": "RuAl(100)", "rev-vdW-DF2": -0.55, "r²SCAN+rVV10": -0.6, "optB88-vdW": -0.9, "RPBE": -0.32}, {"member": "RuAl(110)", "rev-vdW-DF2": 0.24, "r²SCAN+rVV10": 0.24, "optB88-vdW": -0.03, "RPBE": 0.99}], "agreement": {"margin": 0.05, "all methods but RPBE": {"on_each_member's_sign": {"agree": 5, "disagree": 0, "too_close_to_tell": 1}, "on_each_pair's_order": {"agree": 14, "disagree": 1}}, "all methods": {"on_each_member's_sign": {"agree": 4, "disagree": 1, "too_close_to_tell": 1}, "on_each_pair's_order": {"agree": 13, "disagree": 2}}, "r²SCAN+rVV10 against rev-vdW-DF2": {"on_each_member's_sign": {"agree": 6, "disagree": 0}, "on_each_pair's_order": {"agree": 14, "disagree": 0, "too_close_to_tell": 1}, "mean_difference": -0.0967, "mean_absolute_difference_as_percent_of_the_mean_size": 15.2, "mean_absolute_difference_in_changes_between_members_as_percent_of_their_mean_size": 8.1}, "optB88-vdW against rev-vdW-DF2": {"on_each_member's_sign": {"agree": 5, "disagree": 0, "too_close_to_tell": 1}, "on_each_pair's_order": {"agree": 14, "disagree": 0, "too_close_to_tell": 1}, "mean_difference": -0.205, "mean_absolute_difference_as_percent_of_the_mean_size": 32.2, "mean_absolute_difference_in_changes_between_members_as_percent_of_their_mean_size": 11.5}, "RPBE against rev-vdW-DF2": {"on_each_member's_sign": {"agree": 5, "disagree": 1}, "on_each_pair's_order": {"agree": 13, "disagree": 1, "too_close_to_tell": 1}, "mean_difference": 0.612, "mean_absolute_difference_as_percent_of_the_mean_size": 96.1, "mean_absolute_difference_in_changes_between_members_as_percent_of_their_mean_size": 23.5}}}]}